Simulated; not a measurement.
{"film": "Mo", "face": "Mo(110)", "precursor": "Mo(CO)6", "co_reactants": ["N2H4"], "about": "A calculated cycle of thermal atomic layer deposition (ALD), in growth on one face of the film itself, so it says nothing of nucleation on another material. Its values are calculated, and use a measurement only where they say so. The precursor and the process may never have been tried, and volatility wasn't calculated. * marks an adsorbed species, (g) a gas and (s) a solid. Formulas show which atoms are joined, and no multiple bonds.", "caveat": "In rev-vdW-DF2's tests of this slab with Cl, CO and an adatom, a finer k-mesh than the energies' moved an energy of adsorption by up to 0.03 eV (1.5%), a wider cell (where the site was the same) by 0.02 eV (0.8%), and more held layers by 0.02 eV (0.9%), where the percentages are of those energies' mean size.", "series": ["Thermal ALD on Mo(110) with N2H4, in which the metal's precursor changes", "Thermal ALD on Mo(110) from Mo(CO)6, in which the co-reactant changes", "Thermal ALD from Mo(CO)6 and N2H4, in which the film or its face changes"], "conditions": "Mo(CO)6 at 10 Pa for 2 s, then N2H4 at 100 Pa for 10 s, each followed by 5 s in vacuum.", "method": {"slab": "The slab was cut from the crystal at rev-vdW-DF2's lattice (a = 3.149 Å), and is 6.7 Å thick, with its lowest 50% of atoms held.", "dft": "Plane-wave PAW DFT in our DFT code. Each adsorbed fragment and each step was calculated alone on a slab about 11 to 14 Å wide. Learned potentials proposed poses and paths, and rev-vdW-DF2 gave the structures and the adsorbates' harmonic vibrations. r²SCAN+rVV10, optB88-vdW and RPBE are single points on those. optB88-vdW is close kin to rev-vdW-DF2, so their agreement shows little. RPBE has no dispersion, and can leave a molecule unbound on those structures, which acts as a false barrier to its landing, so its kinetics means little for bulky precursors.", "network": "The steps were listed by rule: the loss of each ligand, the scissions of small fragments, chosen transfers of H and of ligands, and the ways to volatile products. A step outside that list may be faster. A metal complex or silane that any of our cycles doses is taken only in the pose in which it lands, even where a step makes it on the face. Some have a form that is lower by 0.2 to about 2 eV, so such a step can be far too slow. No step here joins C* to C2*, which can matter. ", "rates": "Harmonic transition-state theory, on the adsorbates' own modes less a saddle's lowest, with those under 50 cm⁻¹ raised to that, and ideal gases with their full entropy. There's no tunnelling, and equivalent paths count once. Diffusion and a molecule's landing in its adsorbed state are assumed to have no barrier. An atom joins or leaves a solid, with no barrier, as a bare adatom. On a flat face a lone one usually lies well above the solid, so the last ligand may leave more easily at a real step or island. A metal atom can also do so with one of the face's O, as at a kink, and in a further run with one halogen. Either can give etching, which may or may not be real. Where DFT's layers of a compound film's own elements, or of Al or Zn, gather into islands, atoms also pass straight between those and the solids, which can speed etching as well as growth, though a step's values are a lone adatom's. Other atoms first have to leave theirs.", "simulation": "Our own mean-field rate equations, with 15 sites a nm² and nothing fitted to measurements, ran from the clean face for up to 100 cycles. Residues can go on building up for thousands, so even a growth that isn't marked as still changing may later fall, or stop. By-products never return, one with a metal, Si or B but no C or H leaves no faster than its vapour pressure in that functional allows (where it isn't also a reactant, and the calculated solids and 100 Pa of O2 can make it up; RPBE's is often many powers of ten above the others', and can give false etching), and the face keeps its structure. In a cycle, residues stay on top and block the face, and a solid that their chemical potentials favour is only noted. The precursor was also run by itself, on the steps that all its cycles on this face share, and once more with its metal's carbides, nitrides, oxides and phosphides free to grow and one atomic layer of the film within reach. Any carbon of its own can also become graphite, with no barrier, in a third such run, and in no other. In those three its own O, and its N except on a nitride, are crowded as its other fragments are. No other solid has a surface of its own, so the model can miss the growth of an oxide that ends a real window. The cycles ended sooner only where they repeated exactly, or were very slow to integrate. Any others are marked as still changing if their deposit varied by over 5% plus 0.005 atoms a nm² in the last 30, unless they swing. A swing's mean can depend on the time steps. Bare foreign adatoms that are under 1e-20 a site name no solid, unless the face also holds islands of them, or bare carbon chains.", "crowding": "A fragment's binding weakens as in DFT's layers of it, or of one with the same two or more atoms other than H, and steeply beyond the densest, which a small cell can make too sharp for a large ligand. Any other, and NH3, is raised by the layer's spreading pressure times its van der Waals footprint, and if it's volatile by at most its binding. Any attraction in DFT's layers is left out, unless single atoms gather into islands. A gas with a calculated vapour pressure counts as volatile above 1e-4 Pa, a sharp switch that can itself start or stop the growth. Only this cycle's own layers lend their curves, so another cycle on this face may crowd the same fragment differently. A molecule that may lie on top of the layer takes almost no room, so one that evaporates slowly can pile up past a layer. A metal complex's saddle is raised as its reactants are, and any other by the mean of its two sides. There are no hydrogen bonds between unlike species, so NH3 and H2O are hindered too much. In 5678 of our rev-vdW-DF2 calculations of a fragment or a saddle in a layer of another, made after this rule was chosen, the mean rise was 0.52 eV, and 0.80 eV by this rule, whose mean error was 0.50 eV (77% of the rises' mean size). 40% of those layers were of O, CO, Cl or F, and 75% on pure metals. A full layer can jam, since a step's products need their whole size in it, which can give a false lack of growth. Growth can be very sensitive to those sizes: making one residue 7% smaller cut one cycle's a hundredfold, and giving fragments that differ only in H their own sizes, in place of one, moved some onsets by over 200 K, in several functionals alike. The model also assumes that H crowds only H, that bare metal atoms crowd only each other, that a co-reactant's own O, N, halogen, Si, B, Al or Zn species crowd only each other (but for O beside a halide or oxide precursor), and that all the rest crowd each other. In DFT's layers those groups do crowd each other. The assumption stands in for a real layer's defects and for reactions on top of it, so the groups' amounts can add up to more than a real face holds. One further run has a single group."}, "checks_against_measurements": ["This model missed our pass mark against published processes (70% of each outcome right, and temperatures within 50 K, better than guessing their median and 75% in order). So did an earlier version, whose cases guided its changes. It ran at its own doses, on flat faces, and is fitted to no case, but wasn't built blind to any. Growth counted, self-limited or not, at any temperature that the paper tried, unless one foreign solid stayed favoured. The figures are rev-vdW-DF2's. Its new cases are too few for a pass. Of 6 processes that grew the metal, it grew it in 3, but all of those are just old cases with one more dose. In 6 that grew an oxide or a nitride, it grew no metal, but nothing else either. For 7 precursors, its temperatures of decomposition were a mean 219 K from the published ones (42% of the absolute temperature; +162 K with its sign), or 120 K (23%; +40 K) if their carbon can become graphite, against 85 K for guessing their median. Many of the published ones are only upper bounds, and one is disputed. On the old cases, which are no test of the changes, it grew the metal in 19 of the 24 that did (RPBE in 4, and rev-vdW-DF2 in 2 if every adsorbate crowds every other), and wrongly in 3 of the 11 that didn't. It was off by 78 K (16%; +58 K) in 18 lowest reported temperatures of growth, against 47 K for guessing, and by 267 K (50%; +255 K) in 8 of decomposition, or 126 K (24%; +37 K) with graphite, against 86 K. Temperatures outside 50 to 650 °C count as those ends, and without graphite 9 of the 15 precursors didn't decompose below 650 °C. Most of the processes that grew the metal burn the ligands of Ru, Rh or Ir, and none confirms the model's growth from a chloride, or of a silicide or an aluminide.", "Against the tabulated enthalpies of 26 whole reactions of 12 precursors (halides, carbonyls and RuO₄), for each molecule of precursor, the mean absolute error was 1.57 eV (47% of the mean size) in rev-vdW-DF2, 1.59 (47%) in r²SCAN+rVV10, 1.94 (57%) in optB88-vdW and 1.76 (52%) in RPBE. Every one was too far uphill in every method, so the methods' spread doesn't show this error. VASP repeated three of them in all but RPBE, and was a further 0.05 to 0.36 eV uphill (2% to 13% of the error). In rev-vdW-DF2, 93 differences between them of over 0.3 eV (5.1 on average) were 15% off, and 95% had the right sign. So rev-vdW-DF2 missed our pass mark (0.5 eV and 15%). For 3 that burn two precursors' ligands, the mean absolute error was 5.53 eV (8.9% of the mean size) in rev-vdW-DF2, 4.46 (7.1%) in r²SCAN+rVV10, 5.67 (9.1%) in optB88-vdW and 4.88 (7.8%) in RPBE. So rev-vdW-DF2 missed our pass mark (the same).", "Against 15 barriers of small molecules on Ru, Rh, Ir and NiAl, derived from measurements (three are those of functionals that match molecular beams, one of them RPBE), the mean absolute error was 0.41 eV (46% of the mean size) in rev-vdW-DF2, 0.50 (55%) in r²SCAN+rVV10, 0.35 (39%) in optB88-vdW and 0.16 (18%) in RPBE. On average rev-vdW-DF2 put the 7 from the gas 0.56 eV (77%) too low, the 5 splittings on the surface 0.29 eV (31%) too low and the 3 recombinations 0.28 eV (22%) too high. In rev-vdW-DF2, 29 differences between them of over 0.2 eV (0.87 on average) were 58% off, and 86% had the right sign. So rev-vdW-DF2 missed our pass mark (0.2 eV and 25%, with differences under 50% off and 85% right in sign). RPBE met it. Trends between faces are barely tested. No measured case had a halogen, a precursor or a large ligand, or was on Mo or a silicide.", "Against 9 binding energies of H, O and small molecules on Ru, Rh and Ir, derived from measurements, the mean absolute error was 0.33 eV (29% of the mean size) in rev-vdW-DF2, 0.49 (43%) in r²SCAN+rVV10, 0.33 (29%) in optB88-vdW and 0.29 (25%) in RPBE. In rev-vdW-DF2, all of them were too strong. RPBE's error is mostly that of NH₃ and two alkanes, which it binds too weakly or not at all. In rev-vdW-DF2, 7 differences between them of over 0.2 eV (0.61 on average) were 25% off, and 100% had the right sign. So rev-vdW-DF2 missed our pass mark (0.2 eV and 25%, with differences under 50% off and 85% right in sign). Trends between faces are barely tested. No measured case had a halogen, a precursor or a large ligand, or was on Mo or a compound."], "this_network": {"fragments": 52, "steps": {"with a saddle": 81, "with no saddle on their lowest proposed path": 1, "with an estimated top": 2}, "layers": 16}, "how_steps_are_given": "Each functional's list is the reaction energy and the barrier (electronic, in eV), and log10 of the rate constant per second at 200, 300 and 400 °C. All are for the bare face, and count from reactants that lie apart, so crowding changes them. A rate is the constant times each reactant's coverage, and a landing's is for one site at its dose's pressure. The bonds and the prefactor are rev-vdW-DF2's, and the prefactor goes with the electronic barrier at 300 °C. The lists of fastest steps rank only scissions, chosen transfers and desorption, and not additions or most other reverse steps, which may be faster.", "cycle": {"simulation": "rev-vdW-DF2's at 125 °C", "outcome": "unlimited growth, with solid C favoured", "its last cycle's balance for each Mo atom, to two figures, without traces but with side reactions, which an endless supply of gas can make huge": "Mo(CO)6(g) → Mo(s) + 6 CO(g)", "route": "One closed route along that cycle's net flows, for one unit of Mo. Others run beside it, so its net reaction needn't be the balance. On balance this route takes up no N2H4.", "net": {"reaction": "Mo(CO)6(g) → Mo(s) + 6 CO(g)", "electronic energy, and free energy at 200, 300 and 400 °C with each gas at 1 bar, in eV": {"rev-vdW-DF2": [5.08, 1.32, 0.61, -0.1], "r²SCAN+rVV10": [5.26, 1.5, 0.79, 0.09], "optB88-vdW": [5.06, 1.31, 0.59, -0.11], "RPBE": [4.55, 0.79, 0.07, -0.63]}, "agreement": "The functionals agree on the sign at 300 °C, where they differ by up to 0.72 eV, or 140% of its mean size.", "by_other_methods": {"about": "Enthalpy at 298 K, partly from measurement. The gases and the solid's free atoms are in each method, in Gaussians, with rev-vdW-DF2's vibrations. The atoms condense by their elements' measured enthalpies of sublimation (CRC Handbook, 2000), and a compound forms from its elements in rev-vdW-DF2. It has no spin–orbit coupling, whose lowering of a heavy atom would put deposition further downhill. No rate or simulation uses it. Against the tabulated enthalpies of 12 reductions of gaseous halides and oxides by H₂, the mean absolute error was 0.46 eV (20% of the mean size) in ωB97M-V, 0.55 (23%) in ωB97M(2) and 0.35 (15%) in CCSD(T). So ωB97M-V missed our pass mark (0.5 eV and 15%). On the 26 reactions by which the slabs' methods were checked, the mean absolute error was 0.72 eV (21% of the mean size) in ωB97M-V, 0.85 (25%) in ωB97M(2) and 0.32 (9.4%) in CCSD(T). On the 3 that burn ligands, the mean absolute error was 1.68 eV (2.7% of the mean size) in ωB97M-V, 1.68 (2.7%) in ωB97M(2) and 0.32 (2.1%) in CCSD(T) (on the 1 that gave a value). No scored case had Rh or Ir.", "enthalpy_at_25_°C_eV": {"CCSD(T)": 2.57, "ωB97M-V": 2.15, "ωB97M(2)": 3.05}}}, "doses": [{"dose": "Mo(CO)6", "sum": "Mo(CO)6(g) → Mo(s) + 6 CO(g)", "steps": [{"step": "Mo(CO)6(g) → Mo(CO)6*", "rev-vdW-DF2": [-4.69, 0.0, 3.7, 3.7, 3.6], "r²SCAN+rVV10": [-5.26, 0.0, 3.7, 3.7, 3.6], "optB88-vdW": [-4.4, 0.0, 3.7, 3.7, 3.6], "RPBE": [-2.05, 0.0, 3.7, 3.7, 3.6]}, {"step": "Mo(CO)6* → Mo(CO)5* + CO*", "rev-vdW-DF2": [-1.43, 0.08, 11.8, 12.0, 12.1], "r²SCAN+rVV10": [-1.57, 0.11, 11.6, 11.8, 11.9], "optB88-vdW": [-1.34, 0.03, 12.4, 12.5, 12.5], "RPBE": [-1.26, 0.0, 13.0, 13.1, 13.1], "bonds_at_the_saddle": "Mo–C 2.73 Å", "log10_prefactor": 12.7}, {"step": "Mo(CO)5* → Mo(CO)4* + CO*", "rev-vdW-DF2": [-0.79, 0.39, 8.1, 8.9, 9.4], "r²SCAN+rVV10": [-1.03, 0.36, 8.5, 9.2, 9.7], "optB88-vdW": [-0.76, 0.36, 8.4, 9.1, 9.6], "RPBE": [-0.68, 0.33, 8.8, 9.5, 9.9], "bonds_at_the_saddle": "Mo–C 3.11 Å", "log10_prefactor": 12.3}, {"step": "Mo(CO)4* → Mo(CO)3* + CO*", "rev-vdW-DF2": [0.22, 0.37, 8.9, 9.6, 10.1], "r²SCAN+rVV10": [0.22, 0.4, 8.6, 9.3, 9.9], "optB88-vdW": [0.22, 0.32, 9.4, 10.0, 10.5], "RPBE": [0.12, 0.19, 10.8, 11.2, 11.4], "bonds_at_the_saddle": "Mo–C 3.47 Å", "log10_prefactor": 12.9}, {"step": "Mo(CO)3* → Mo(CO)2* + CO*", "rev-vdW-DF2": [0.35, 0.42, 8.8, 9.6, 10.2], "r²SCAN+rVV10": [0.37, 0.45, 8.4, 9.3, 9.9], "optB88-vdW": [0.32, 0.38, 9.2, 9.9, 10.4], "RPBE": [0.21, 0.29, 10.2, 10.7, 11.1], "bonds_at_the_saddle": "Mo–C 2.82 Å", "log10_prefactor": 13.3}, {"step": "Mo(CO)2* → Mo(CO)* + CO*", "rev-vdW-DF2": [0.5, 0.5, 8.6, 9.3, 9.9], "r²SCAN+rVV10": [0.55, 0.55, 8.2, 9.3, 9.9], "optB88-vdW": [0.44, 0.44, 9.0, 9.7, 10.2], "RPBE": [0.39, 0.39, 8.8, 9.6, 10.1], "bonds_at_the_saddle": "Mo–C 3.05 Å", "log10_prefactor": 13.7}, {"step": "Mo(CO)* → Mo* + CO*", "rev-vdW-DF2": [0.2, 0.2, 11.1, 11.5, 11.8], "r²SCAN+rVV10": [0.17, 0.2, 10.9, 11.4, 11.7], "optB88-vdW": [0.16, 0.16, 11.9, 12.1, 12.3], "RPBE": [0.12, 0.12, 12.6, 12.9, 13.1], "bonds_at_the_saddle": "Mo–C 2.77 Å", "log10_prefactor": 13.3}, {"step": "CO* → CO(g)", "times": "6", "rev-vdW-DF2": [1.97, 1.97, -4.7, -1.1, 1.4], "r²SCAN+rVV10": [2.17, 2.17, -6.7, -2.8, -0.1], "optB88-vdW": [1.91, 1.91, -4.0, -0.5, 1.8], "RPBE": [1.45, 1.45, 0.9, 3.5, 5.3], "log10_prefactor": 16.2}, {"step": "Mo* → Mo(s)", "reaction_energy_eV": {"rev-vdW-DF2": -1.12, "r²SCAN+rVV10": -1.18, "optB88-vdW": -1.03, "RPBE": -0.99}}]}]}, "competing_reactions": {"fastest_steps_of_each_reactant_and_ligand": {"Mo(CO)6*": [{"step": "Mo(CO)6* → Mo(CO)5* + CO*", "values": "as above"}, {"step": "Mo(CO)6* → Mo(CO)6(g)", "rev-vdW-DF2": [4.69, 4.69, -30.9, -22.1, -16.0], "r²SCAN+rVV10": [5.26, 5.26, -37.0, -27.2, -20.3], "optB88-vdW": [4.4, 4.4, -27.9, -19.6, -13.8], "RPBE": [2.05, 2.05, -2.9, 1.0, 3.8], "log10_prefactor": 19.1}], "N2H4*": [{"step": "N2H4* → 2 NH2*", "rev-vdW-DF2": [-2.65, 0.28, 11.2, 11.6, 11.9], "r²SCAN+rVV10": [-2.78, 0.39, 10.0, 10.7, 11.1], "optB88-vdW": [-2.7, 0.24, 11.6, 12.0, 12.2], "RPBE": [-2.57, 0.27, 11.3, 11.7, 12.0], "bonds_at_the_saddle": "N–N 1.79 Å", "log10_prefactor": 14.1}, {"step": "N2H4* → NH2NH* + H*", "rev-vdW-DF2": [-1.25, 0.58, 8.2, 9.0, 9.6], "r²SCAN+rVV10": [-1.34, 0.59, 8.1, 8.9, 9.5], "optB88-vdW": [-1.24, 0.63, 7.7, 8.6, 9.2], "RPBE": [-1.12, 0.69, 7.0, 8.0, 8.7], "bonds_at_the_saddle": "N–H 1.30 Å", "log10_prefactor": 14.1}, {"step": "N2H4* → N2H4(g)", "rev-vdW-DF2": [1.73, 1.73, -0.6, 2.5, 4.6], "r²SCAN+rVV10": [1.88, 1.88, -2.1, 1.2, 3.5], "optB88-vdW": [1.71, 1.71, -0.3, 2.6, 4.7], "RPBE": [0.91, 0.91, 8.2, 9.7, 10.7], "log10_prefactor": 17.7}], "CO*": [{"step": "CO* → C* + O*", "rev-vdW-DF2": [-1.73, 0.83, 3.9, 5.4, 6.4], "r²SCAN+rVV10": [-1.88, 0.9, 3.1, 4.7, 5.8], "optB88-vdW": [-1.71, 0.82, 4.0, 5.4, 6.4], "RPBE": [-1.4, 1.03, 1.8, 3.6, 4.9], "bonds_at_the_saddle": "C–O 1.88 Å", "log10_prefactor": 12.7}, {"step": "CO* → CO(g)", "values": "as above"}]}, "the_precursor_alone": {"about": "One dose and purge of the precursor on the clean face at 400 °C, in rev-vdW-DF2's simulation.", "gases_given_off_less_taken_up_per_nm2": {"CO(g)": 100000, "Mo(CO)6(g)": -17000, "CO2(g)": 0.017}, "left_on_each_nm2": {"O*": 7.1, "C2*": 3.3, "C*": 0.6}, "one_of_its_routes": "Mo(CO)6(g) → Mo(s) + 6 CO(g)", "steps": [{"step": "Mo(CO)6(g) → Mo(CO)6*", "values": "as above"}, {"step": "Mo(CO)6* → Mo(CO)5* + CO*", "values": "as above"}, {"step": "Mo(CO)5* → Mo(CO)4* + CO*", "values": "as above"}, {"step": "Mo(CO)4* → Mo(CO)3* + CO*", "values": "as above"}, {"step": "Mo(CO)3* → Mo(CO)2* + CO*", "values": "as above"}, {"step": "Mo(CO)2* → Mo(CO)* + CO*", "values": "as above"}, {"step": "Mo(CO)* → Mo* + CO*", "values": "as above"}, {"step": "CO* → CO(g)", "times": "6", "values": "as above"}, {"step": "Mo* → Mo(s)", "values": "as above"}]}, "by_thermodynamics": {"about": "Each reactant's most favourable overall reaction by itself or with the film, whatever its rate, among the calculated solids and this network's gases, by rev-vdW-DF2's free energy at 300 °C.", "Mo(CO)6": {"reaction": "14 Mo(s) + Mo(CO)6(g) → 6 Mo2C(s) + 3 MoO2(s)", "electronic energy, and free energy at 200, 300 and 400 °C with each gas at 1 bar, in eV": {"rev-vdW-DF2": [-12.88, -11.18, -10.78, -10.4], "r²SCAN+rVV10": [-13.41, -11.72, -11.31, -10.93], "optB88-vdW": [-13.02, -11.33, -10.93, -10.54], "RPBE": [-7.84, -6.15, -5.75, -5.36]}, "agreement": "The functionals agree on the sign at 300 °C, where they differ by up to 5.56 eV, or 57% of its mean size."}, "N2H4": {"reaction": "4 Mo(s) + N2H4(g) → 2 Mo2N(s) + 2 H2(g)", "electronic energy, and free energy at 200, 300 and 400 °C with each gas at 1 bar, in eV": {"rev-vdW-DF2": [-2.49, -3.43, -3.52, -3.62], "r²SCAN+rVV10": [-2.29, -3.23, -3.32, -3.42], "optB88-vdW": [-2.59, -3.53, -3.63, -3.73], "RPBE": [-1.28, -2.22, -2.32, -2.42]}, "agreement": "The functionals agree on the sign at 300 °C, where they differ by up to 1.31 eV, or 41% of its mean size."}}, "decomposition_in_the_gas": {"method": "Single points in Gaussian bases in our DFT code, on PBE0-D3(BJ) structures, for the single steps that a search with the learned potential OrbMol-v2 found likeliest. Saddles have transition-state theory's rates, and bonds that break without one a ceiling, from rejoining at every collision. The rates are for 10 Pa of the vapour in 100 Pa of N2, and are forward ones alone, so less is lost where the products rejoin. Surfaces, chains and routes of several steps aren't counted, and can be far faster. Against 5 measured rates of silanes' and aluminium alkyls' eliminations at high pressure, the rates were off by a mean factor of 18.1 in ωB97M-V, 19.8 in PBE0-D3(BJ) and 86.0 in r²SCAN-D4. As free-energy barriers, in ωB97M-V, 8 differences between them of over 0.2 eV (0.68 on average) were 29% off, and 100% had the right sign. So ωB97M-V missed our pass mark (tenfold, with differences under 50% off and 85% right in sign). No transition metal's rate was checked, nor the slowing at low pressure. These rates aren't in the simulation.", "Mo(CO)6": {"fastest_at_400_°C": "Mo(CO)6 → Mo(CO)5 + CO", "log10 of a ceiling on the calculated channels' forward rate per second at 200, 300 and 400 °C": {"ωB97M-V": [1.6, 4.4, 5.6], "PBE0-D3(BJ)": [0.0, 3.2, 5.1], "r²SCAN-D4": [0.0, 3.2, 5.1], "ωB97M(2)": [0.3, 3.5, 5.2], "CCSD(T)": [1.2, 4.1, 5.5]}}, "N2H4": {"fastest_at_400_°C": "N2H4 → 2 NH2", "doubts": ["The total lacks N2H4 → NHNH + H2, which has no rate but may be faster."], "log10 of a ceiling on the calculated channels' forward rate per second at 200, 300 and 400 °C": {"ωB97M-V": [-16.7, -11.6, -8.0], "PBE0-D3(BJ)": [-16.1, -11.1, -7.6], "r²SCAN-D4": [-13.5, -9.0, -5.9], "ωB97M(2)": [-16.8, -11.7, -8.1], "CCSD(T)": [-15.6, -10.7, -7.3]}}}}, "simulated_growth": {"about": "Simulated every 25 °C. Growth is the metal's atoms a nm² in the last cycle, and counts from 0.15. It's unlimited, as in chemical vapour deposition, if it's over 30 or if a dose of the precursor by itself still deposits over a quarter as much after 200 to 1,900 s of it, on the shared steps, which lack any traps or routes that this cycle's add. That deposit may then still be changing, by tenfold or more. What one reactant deposits otherwise is named at about that share, and etching is a net loss of the metal. Such rates assume an endless supply of gas. Self-limited growth needn't be saturated, since the cycle may clear the residues that stop a reactant by itself. A window is where growth is self-limited, the metal's share of the deposit is within 9 at.% of the film's, the precursor doesn't go on depositing with its residues, and no foreign solid is named. One is named only if it's favoured at the end of every dose (in unlimited growth, of the precursor's), among the elements and the incomplete set of compounds, nearly all binary, that were calculated. The face also has to hold over one atom a nm² of each of its foreign elements, even if only in whole ligands, so a solid may be favoured within a window too. Of several, the one that gains most for each of its atoms is named, though another may be more stable. All four functionals put every checked deposition from a halide, a carbonyl or RuO4 too far uphill, by about half of its enthalpy's mean size, so a lack of growth, or etching, may be false even where they agree.", "doubt": "The precursor's carbon has no sink in the model's main runs, so any that stays shuts the face, and limits the growth by assumption. A lack of deposition by the precursor alone, or a window's upper end, is therefore no sign that it's stable. In the other limit, if its carbon can also become graphite with no barrier, which may be too easy, the precursor alone first goes on depositing at 125 °C in rev-vdW-DF2. Only bare C atoms and chains become graphite, so any other fragments can jam the face, and delay that by over 100 K. Near or below the simulated amounts of NH*, N* and O*, DFT's layers rebuild the face or react, so their saturation is unsure, and a real face may go on reacting.", "rev-vdW-DF2": {"°C": [100, 150, 200, 250, 300, 350, 400], "Mo in a cycle": [0.05, 1.9, 47, 840, 3400, 12000, 240], "Mo from the precursor alone, with no sink for its carbon": [0.036, 1.8, 47, 840, 240, 1100, 2200], "the same if its residues can form solids": [0.04, 1.9, 55, 1000, 10000, 270, 140], "Mo from the precursor alone, if its residues can form solids, and its carbon graphite, with no barrier": [0.04, 1.9, 55, 1000, 10000, 270, 140], "still_changing_in_the_last_cycle": "275, 375 to 450 and 500 to 525 °C", "C left in broken ligands by its first dose": [0, 0.16, 3.0, 4.6, 4.6, 4.5, 7.1], "at_100_°C_where_the_cycles_give_no_growth": {"left_on_each_nm2": {"N*": 14, "H*": 7.4, "Mo(CO)4*": 2.2, "NH*": 0.67}, "most_limiting_step": "CO* → CO(g), in the dose and purge of Mo(CO)6. Its barrier on the bare face is 1.97 eV. Made ten times faster both ways, it raises the growth a few cycles later from 0.05 to 0.18, the most of 5 tried that pile up no residue. Over the last 20 of 200 more cycles the mean growth is 0.17 with that haste, and 0.05 without."}}, "r²SCAN+rVV10": {"°C": [100, 150, 200, 250, 300, 350, 400], "Mo in a cycle": [0, 0.18, 4.8, 78, 980, 6800, 9600], "Mo from the precursor alone, with no sink for its carbon": [0, 0.18, 5.0, 79, 850, 210, 1100], "the same if its residues can form solids": [0, 0.18, 5.0, 94, 1300, 9800, 1600], "Mo from the precursor alone, if its residues can form solids, and its carbon graphite, with no barrier": [0, 0.18, 5.0, 94, 1300, 9800, 1600], "still_changing_in_the_last_cycle": "325 to 350, 425 to 450 and 575 to 600 °C", "C left in broken ligands by its first dose": [0, 0.096, 0.3, 2.7, 4.6, 4.5, 4.4], "at_125_°C_where_the_cycles_give_no_growth": {"left_on_each_nm2": {"H*": 14, "N*": 14, "Mo(CO)4*": 2.1, "NH*": 0.7}, "most_limiting_step": "CO* → CO(g), in the dose and purge of Mo(CO)6. Its barrier on the bare face is 2.17 eV. Made ten times faster both ways, it raises the growth a few cycles later from 0.027 to 0.15, the most of 5 tried that pile up no residue. Over the last 20 of 200 more cycles the mean growth is 0.15 with that haste, and 0.027 without."}}, "optB88-vdW": {"°C": [100, 150, 200, 250, 300, 350, 400], "Mo in a cycle": [0.11, 5.6, 170, 2400, 5600, 14000, 38], "Mo from the precursor alone, with no sink for its carbon": [0.1, 6.4, 170, 2700, 240, 1300, 2600], "Mo from the precursor alone, if its residues can form solids, and its carbon graphite, with no barrier": [0.1, 6.8, 180, 3000, 100, 32, 11], "still_changing_in_the_last_cycle": "275 and 350 to 475 °C", "C left in broken ligands by its first dose": [0, 0.42, 4.6, 4.6, 4.5, 7.0, 7.1], "at_100_°C_where_the_cycles_give_no_growth": {"left_on_each_nm2": {"N*": 7.7, "NH*": 6.5, "H*": 3.4, "Mo(CO)4*": 2.2}, "most_limiting_step": "CO* → CO(g), in the dose and purge of Mo(CO)6. Its barrier on the bare face is 1.91 eV. Made ten times faster both ways, it raises the growth a few cycles later from 0.11 to 0.48, the most of 5 tried that pile up no residue. Over the last 20 of 200 more cycles the mean growth is 0.48 with that haste, and 0.11 without."}}, "RPBE": {"°C": [100, 150, 200, 250, 300, 350, 400], "Mo in a cycle": [83, 1900, 2300, 640, 320, 270, 360], "Mo from the precursor alone, with no sink for its carbon": [84, 1900, 130, 87, 83, 51, 91], "Mo from the precursor alone, if its residues can form solids, and its carbon graphite, with no barrier": [88, 1900, 140, 45, 22, 12, 7.6], "still_changing_in_the_last_cycle": "200 to 375, 475 to 500 and 600 to 650 °C", "C left in broken ligands by its first dose": [0.14, 2.7, 2.3, 3.9, 3.9, 3.6, 3.5]}, "rev-vdW-DF2, if every adsorbate crowds every other": {"50 to 75 °C": "no growth of Mo, with solid MoC favoured", "100 to 175 °C": "no growth of Mo, with solid MoN favoured", "200 to 250 °C": "no growth of Mo, with solid C favoured", "275 to 300 °C": "no growth of Mo, with solid C favoured; the precursor by itself deposits more if its residues can form Mo2C", "325 to 375 °C": "unlimited growth, with solid C favoured", "400 to 450 °C": "unlimited growth, with solid MoN favoured", "475 to 525 °C": "unlimited growth, with solid Mo2N favoured", "550 °C": "unlimited growth, with solid MoC favoured", "575 °C": "unlimited growth, with solid C favoured", "600 to 650 °C": "unlimited growth, with solid MoC favoured"}}, "one_simulated_cycle": {"about": "Cycle 100 of rev-vdW-DF2's simulation at 125 °C, on each nm². Only the largest amounts are given.", "doses": [{"dose": "Mo(CO)6", "gases_given_off_less_taken_up": {"CO(g)": 1.5, "Mo(CO)6(g)": -0.26}, "left_after_its_purge": {"N*": 14, "Mo(CO)4*": 2.1, "H*": 1.0, "O*": 0.3, "C2*": 0.12, "NH*": 0.067}}, {"dose": "N2H4", "gases_given_off_less_taken_up": {"CO(g)": 0.026}, "left_after_its_purge": {"N*": 14, "Mo(CO)4*": 2.1, "H*": 1.0, "O*": 0.3, "C2*": 0.12, "NH*": 0.066}}]}, "simulated_window_up_to_400_°C": {"rev-vdW-DF2": "none", "r²SCAN+rVV10": "none", "optB88-vdW": "none", "RPBE": "none", "agreement": "No functional has one.", "rev-vdW-DF2, if every adsorbate crowds every other": "none"}}